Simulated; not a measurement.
{"what": "The least recoil energy that knocks Br off a surface, as in sputtering and in the ion step of plasma atomic layer etching", "surface": "aminated monoclinic HfO₂(001), with 3.8 bridging NH₂ and 3.8 bridging OH per nm², then modified (NH₂ replaced by Br: 3 in the cell, or 2.8 per nm²)", "kick": "It's given to the Br atom, along the outward normal.", "series": "Other records change the material, its ending, the modifier, its coverage, the kicked atoms or the angle.", "method": "Born–Oppenheimer molecular dynamics in plane-wave PAW DFT, with r²SCAN in VASP, a cutoff of 400 eV and no dipole correction. It has Γ alone, Gaussian smearing of 0.08 eV, whose free energy it follows, and the PAW files Br, H, Hf_pv, N and O.", "search": "The kicked atoms are given one common velocity, and the rest start still, at 0 K. Velocity Verlet moves them on VASP's forces, with no thermostat and a time step that keeps each move under about 0.1 Å. As bonds stretch, the electrons are solved again from spin-polarised starts, and a lower state is taken. A trial near the threshold then goes back to about where that state became the lower. The energy that it still gains is added to the outward motion of the kicked atoms and their ligands. A trial ends once the leading atom has turned back, or has come clear, with whatever it carries, by 2.5 Å more than the covalent radii's sum and at least 4 Å, or by 0.8 Å less once it's over the whole slab and pulled by under 0.2 eV/Å. One that does neither in 1.6 ps or 700 steps, or that nears the slab's next image, counts as not leaving. One that is clear counts as leaving if it has energy to spare. That is its kinetic energy along the normal, less the binding that remains and the numerical drift of the total energy, of which a hot molecule, or one with atoms that weren't kicked, is charged only its rise's share. The binding comes from the slab and the fragment calculated apart, each neutral and as it stands. Kicks are tried until one that takes it off and one that doesn't lie within 6%. That assumes that a stronger kick never does less, which can fail where the atom runs into others or can take them with it. Where that seemed likely, a weaker kick was tried too.", "limits": "This is one site and one direction, and counts only the first flight. What leaves is taken to be neutral, and the electrons stay in their lowest state that was found. Their total spin is free to change, which a real flight may be too quick for, and would then cost more. There are no vibrations, which would spread the threshold, and no spin–orbit coupling, which would lower it for a heavy open-shell atom. It isn't the ion energy at which sputtering begins, since an ion passes on only part of its energy, and that has to be turned outwards.", "check_against_measurements": "Three thresholds in r²SCAN were checked against electron-beam damage. A threshold's largest part is the energy to free an atom, which was checked by 24 elements' cohesive energies, without zero-point or spin–orbit terms. In r²SCAN those are a mean of 0.36 eV (6%) off, and the differences between elements 0.51 eV (25%), of which 94% have the right sign. The three thresholds meet the marks that were set beforehand, and those differences miss theirs, of 20%. Neither check has a surface of this sort, so it's unchecked.", "slab": "Hf₃₂Br₃H₁₈N₅O₆₄, over 106 Å². The slab was cut from the bulk crystal, with 4 trilayers, of which the lowest is held. NH₃ was split on it, at places that were sought with the learned potential PET-MAD and ranked in r²SCAN+rVV10. Its back has the same ending, which is held too. The modified layer is the lowest, in r²SCAN+rVV10 in our DFT code, of those that learned potentials proposed after 5,852 trial structures. A plasma leaves a layer that is less ordered, and often thicker. A search found a rearranged form of the unmodified surface that r²SCAN+rVV10 puts 0.52 eV a cell lower, which wasn't used. Its lattice is r²SCAN+rVV10's, from our DFT code. Its free atoms were relaxed in r²SCAN in VASP, to a largest force of 0.03 eV/Å.", "threshold_in_r²SCAN": {"eV": 5.9, "between_eV": [5.672, 5.984], "found": "where the spare energy vanishes, by interpolation", "the_Br_leaves_just_above_it_as": "Br", "ratio_to_the_frozen_removal_energy": 1.2}, "doubts": ["Some of these results are doubtful; see the notes after them."], "the_kicked_atoms": {"about": "In r²SCAN, before the kick. Bonds are judged by distance, up to 1.25 times the covalent radii's sum, but none is counted between a compound's cations, and only one for an H on a non-metal. Bader's charges scatter by about 0.1 e between like atoms.", "kicked_mass_Da": 79.9, "depth_of_the_Br_under_the_highest_atom_Å": 0.15, "bonds_to_the_rest_Å": {"Br–Hf": [2.62, 3.54]}, "Bader_charges_e": {"the_kicked_Br": -0.67, "mean_of_the_atoms_that_hold_it": {"Hf": 2.58}}, "the_slab's_gap_on_these_k_points_eV": 4.03}, "frozen_removal_energy": {"about": "The energy to take the kicked atoms far away with every atom frozen, theirs and the slab's, as single points on the r²SCAN structure. The slab and the free atoms are each neutral, and each the lowest that a few starting spins led to. The other methods start from r²SCAN's electronic states, and only rVV10 has long-range dispersion. Nothing relaxes, so it's more than a desorption energy.", "eV": {"r²SCAN": 4.93, "r²SCAN+rVV10": 5.08, "PBEsol": 5.0, "RPBE": 4.4, "HSE06": 4.79}, "the_methods": "agree that it costs energy", "spread_eV": 0.68, "spread_%_of_r²SCAN's": 13.8, "moments_in_r²SCAN_μB": {"free Br": 1, "the slab that is left": 1.0}}, "trials_in_r²SCAN": [{"kick_eV": 5.672, "outcome": "Br comes clear, but would fall back", "after_fs": 106, "steps_calculated": 71, "highest_rise_Å": 3.1, "kinetic_energy_along_the_normal_eV": 2.16, "binding_that_remains_eV": 2.33, "spare_eV": -0.24, "drift_of_the_total_energy_%_of_the_kick": 1.3}, {"kick_eV": 5.984, "outcome": "Br leaves", "after_fs": 100, "steps_calculated": 67, "highest_rise_Å": 3.07, "kinetic_energy_along_the_normal_eV": 2.5, "binding_that_remains_eV": 2.33, "spare_eV": 0.09, "drift_of_the_total_energy_%_of_the_kick": 1.3}, {"kick_eV": 6.313, "outcome": "Br leaves", "after_fs": 97, "steps_calculated": 65, "highest_rise_Å": 3.1, "kinetic_energy_along_the_normal_eV": 2.8, "binding_that_remains_eV": 2.31, "spare_eV": 0.42, "drift_of_the_total_energy_%_of_the_kick": 1.1}, {"kick_eV": 7.209, "outcome": "Br leaves", "after_fs": 87, "steps_calculated": 58, "highest_rise_Å": 3.06, "kinetic_energy_along_the_normal_eV": 3.73, "binding_that_remains_eV": 2.32, "spare_eV": 1.34, "drift_of_the_total_energy_%_of_the_kick": 1.0}], "the_slowest_flight_that_left": {"about": "In r²SCAN, after the kick of 5.984 eV. The rise, the kinetic energy and the pull are along the normal, for the centre of mass of the kicked atoms with any ligands that hung on them, less any that have broken away. Their moment is that within the PAW spheres, which hold only part of it.", "columns": ["fs", "rise_Å", "kinetic_energy_eV", "the_cell's_potential_energy_eV", "pull_back_eV_per_Å", "moment_μB"], "rows": [[14.8, 0.55, 5.41, 0.56, 1.55, 0.0], [28.3, 1.02, 4.67, 1.25, 1.52, 0.0], [43.3, 1.51, 3.97, 1.82, 1.31, 0.0], [61.3, 2.04, 3.35, 2.34, 1.01, 0.0], [79.3, 2.53, 2.9, 2.82, 0.83, 0.0], [98.8, 3.03, 2.52, 3.29, 0.67, 0.0]], "hardest_pull_eV_per_Å": 1.61, "at_a_rise_of_Å": 0.71, "as_Br_comes_clear": {"angle_from_the_normal_deg": 5, "kinetic_energy_of_its_sideways_motion_eV": 0.02, "kinetic_energy_of_the_slab_eV": 0.23, "largest_move_of_an_atom_of_the_slab_Å": 0.78}}, "least_energy_of_a_particle_that_could_give_the_kick": {"about": "By the kinematics of one elastic head-on collision, from the r²SCAN threshold. They hold only for one direct hit from behind the atom, as by an electron that has crossed a thin foil, and aren't thresholds for a plasma's ions.", "an_ion_eV": {"He": 32.5, "Ne": 9.16, "Ar": 6.64, "Kr": 5.9, "Xe": 6.27}, "an_electron_keV": 182.0}, "tests_of_the_method": {"The frozen removal energy in r²SCAN on a shifted 2×2 mesh": {"eV": 4.96, "difference_eV": 0.03, "difference_%": 0.6}}, "structure": {"about": "In Å, with atoms counted from 0.", "cell": [[10.179, 0.0, 0.0], [0.0, 10.368, 0.0], [0.0, 0.0, 26.7]], "symbols": ["H", "H", "H", "H", "H", "H", "H", "H", "N", "N", "N", "N", "O", "O", "O", "O", "H", "H", "H", "H", "O", "O", "O", "O", "Hf", "Hf", "Hf", "Hf", "Hf", "Hf", "Hf", "Hf", "O", "O", "O", "O", "O", "O", "O", "O", "O", "O", "O", "O", "O", "O", "O", "O", "Hf", "Hf", "Hf", "Hf", "Hf", "Hf", "Hf", "Hf", "O", "O", "O", "O", "O", "O", "O", "O", "O", "O", "O", "O", "O", "O", "O", "O", "Hf", "Hf", "Hf", "Hf", "Hf", "Hf", "Hf", "Hf", "O", "O", "O", "O", "O", "O", "O", "O", "O", "O", "O", "O", "O", "O", "O", "O", "Hf", "Hf", "Hf", "Hf", "Hf", "Hf", "Hf", "Hf", "O", "O", "O", "O", "H", "H", "O", "O", "O", "O", "H", "Br", "Br", "H", "N", "H", "H", "Br"], "positions": [[9.374, 1.047, 2.0], [4.287, 6.232, 2.0], [9.374, 6.232, 2.001], [4.284, 1.05, 2.001], [3.101, 7.232, 2.486], [8.188, 2.046, 2.488], [8.187, 7.23, 2.488], [3.098, 2.048, 2.49], [3.769, 6.544, 2.813], [8.857, 1.359, 2.814], [8.856, 6.543, 2.814], [3.767, 1.36, 2.815], [9.518, 9.146, 3.258], [4.428, 9.146, 3.258], [4.429, 3.962, 3.258], [9.518, 3.962, 3.258], [0.519, 5.203, 3.366], [5.608, 0.019, 3.366], [0.518, 0.019, 3.366], [5.607, 5.203, 3.37], [1.146, 5.924, 3.638], [1.145, 0.739, 3.639], [6.234, 0.739, 3.64], [6.234, 5.924, 3.642], [2.993, 4.974, 4.156], [8.082, 4.974, 4.157], [8.082, 10.158, 4.157], [2.992, 10.158, 4.157], [10.161, 2.412, 4.382], [5.071, 7.597, 4.382], [5.071, 2.412, 4.382], [10.16, 7.596, 4.382], [1.775, 3.385, 4.637], [1.775, 8.568, 4.637], [6.864, 8.569, 4.637], [6.864, 3.384, 4.637], [3.574, 6.424, 5.47], [8.664, 1.239, 5.47], [8.663, 6.423, 5.471], [3.574, 1.24, 5.471], [4.037, 9.08, 5.764], [4.036, 3.896, 5.775], [9.119, 9.079, 5.781], [9.125, 3.898, 5.776], [5.871, 1.701, 6.322], [0.777, 1.703, 6.325], [0.776, 6.89, 6.324], [5.866, 6.89, 6.323], [7.544, 2.79, 6.643], [2.46, 7.965, 6.635], [2.453, 2.789, 6.645], [7.549, 7.961, 6.649], [4.719, 5.4, 7.095], [9.796, 0.221, 7.095], [4.713, 0.216, 7.087], [9.802, 5.408, 7.098], [6.446, 4.344, 7.318], [1.35, 4.343, 7.322], [6.436, 9.503, 7.338], [1.334, 9.503, 7.325], [3.136, 6.521, 8.04], [8.22, 1.346, 8.046], [8.233, 6.53, 8.05], [3.141, 1.344, 8.038], [8.717, 9.035, 8.374], [3.625, 3.856, 8.347], [8.717, 3.858, 8.344], [3.62, 9.024, 8.309], [0.342, 0.846, 8.971], [5.435, 0.842, 8.967], [0.35, 6.037, 8.995], [5.452, 6.045, 8.977], [2.074, 4.975, 9.263], [2.06, 10.131, 9.241], [7.156, 10.141, 9.263], [7.183, 4.992, 9.263], [4.265, 2.352, 9.668], [9.388, 7.559, 9.73], [9.347, 2.362, 9.67], [4.249, 7.54, 9.666], [6.034, 3.411, 9.857], [0.955, 3.385, 9.864], [6.004, 8.608, 9.937], [0.956, 8.598, 9.945], [2.778, 6.394, 10.622], [2.733, 1.203, 10.617], [7.867, 6.418, 10.639], [7.823, 1.223, 10.626], [8.27, 9.108, 11.019], [3.241, 3.885, 10.988], [3.242, 9.088, 10.894], [8.33, 3.928, 10.985], [5.018, 6.911, 11.612], [5.051, 1.713, 11.56], [10.111, 1.733, 11.567], [10.163, 6.947, 11.658], [6.653, 2.854, 11.778], [6.635, 8.051, 11.86], [1.568, 2.818, 11.787], [1.65, 8.111, 11.94], [8.998, 0.208, 12.261], [3.902, 0.148, 12.206], [3.974, 5.331, 12.24], [9.093, 5.382, 12.264], [5.722, 4.4, 12.452], [5.594, 9.541, 12.57], [0.513, 9.63, 12.41], [0.637, 4.379, 12.425], [2.286, 6.346, 14.053], [7.908, 12.433, 14.071], [2.508, 6.583, 13.141], [7.766, 1.781, 13.156], [7.652, 6.763, 13.131], [2.678, 1.676, 13.166], [7.659, 6.804, 14.098], [3.592, 4.298, 14.697], [8.765, 4.494, 14.732], [2.952, 2.148, 13.975], [2.857, -1.117, 13.61], [2.183, -0.67, 14.225], [3.436, -1.742, 14.166], [8.384, 9.508, 14.578]], "held_atoms": [0, 1, 2, 3, 4, 5, 6, 7, 8, 9, 10, 11, 12, 13, 14, 15, 16, 17, 18, 19, 20, 21, 22, 23, 24, 25, 26, 27, 28, 29, 30, 31, 32, 33, 34, 35, 36, 37, 38, 39], "kicked_atoms": [121], "direction_of_the_kick": [0, 0, 1], "moves_of_over_0.2_Å_by_the_end_of_the_trial_at_5.984_eV": {"O 83": [-0.09, 0.13, 0.13], "O 106": [-0.29, -0.27, 0.38], "H 109": [-0.42, -0.61, 0.2], "O 111": [-0.2, -0.39, 0.14], "O 112": [0.32, 0.51, 0.07], "H 114": [0.42, 0.66, 0.05], "Br 121": [0.06, 0.13, 3.07]}}, "notes_on_the_results": {"doubts": ["At 5.984 eV, Br came clear with no moment, though it has an odd number of electrons when neutral. So it's probably an ion there, and the binding that remains, 2.33 eV (39% of the kick), includes the cost of making it neutral. As an ion, it may leave after a weaker kick."]}, "run_times": ["r²SCAN relaxation in VASP (122 atoms): 838 s on 32 vCPUs (Intel Xeon).", "single point in VASP (r²SCAN), 8 runs (121 to 122 atoms): 94 to 986 s each on 32 vCPUs (AMD EPYC, Intel Xeon).", "single points of a free atom or molecule in VASP, in several spin states (r²SCAN) (1 atoms): 54 s on 16 vCPUs (AMD EPYC).", "a leg of a r²SCAN trajectory in VASP, 4 runs (122 atoms): 3,410 to 4,211 s each on 32 vCPUs (AMD EPYC).", "single points in VASP (r²SCAN, r²SCAN+rVV10, PBEsol, RPBE), 2 runs (121 to 122 atoms): 284 to 519 s each on 32 vCPUs (AMD EPYC, Intel Xeon).", "single points of a free atom or molecule in VASP, in several spin states (r²SCAN, r²SCAN+rVV10, PBEsol, RPBE) (1 atoms): 83 s on 16 vCPUs (AMD EPYC).", "r²SCAN single point in VASP, with Bader's charges by critic2 (122 atoms): 143 s on 32 vCPUs (AMD EPYC).", "single points in VASP (r²SCAN, HSE06), 2 runs (121 to 122 atoms): 731 to 1,988 s each on 32 vCPUs (AMD EPYC).", "single points of a free atom or molecule in VASP, in several spin states (r²SCAN, HSE06) (1 atoms): 62 s on 16 vCPUs (Intel Xeon)."]}